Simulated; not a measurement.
{"formula": "Ba2YMnTe5", "space_group": "Cmc2_1", "property": "electric field gradients and quadrupole couplings", "method": {"name": "r²SCAN+rVV10", "program": "dft", "known_error": "In our tests on 74 crystals, none a known magnet or with a U, 83 quadrupole couplings lay typically 10% from the measured ones, but small ones can be far off, and in four salts with nearly degenerate d orbitals Fe's Mössbauer splittings were mostly 1.6 to 3 times too large."}, "notes": ["The gradients are for atoms at rest. Vzz is the tensor's principal value of largest size. A coupling is the size of eQVzz/h, for the isotope's tabulated quadrupole moment Q (Stone, IAEA, INDC(NDS)-0833, 2021). A site's number counts its element's sites in the structure's order.", "Spin–orbit coupling is left out, which can move the gradients at and beside Te. In our tests it moved some heavy elements' by next to nothing, and Bi's in Bi₂Se₃ by over half.", "The gradients are those of the magnetic state, whose order, uneven filling of the orbitals or slight distortion can give a site a gradient or an asymmetry that the structure's symmetry forbids. Where it makes a site's atoms differ, the largest is given. An NQR line leaves out the hyperfine field of that order, which would split it.", "The remaining notes are on the crystal's structure and ground state.", "r²SCAN+rVV10 can give a metal moments that are too large, or that the real one lacks, and can choose the wrong order."], "caution": "Some of these results are doubtful; see the notes after them.", "structure": {"cell": {"a": 4.552, "b": 19.727, "c": 14.041}, "sites": [["Ba", "4a", 0, 0.1222, 0], ["Ba", "4a", 0, 0.1248, 0.3576], ["Y", "4a", 0, 0.1965, 0.6918], ["Mn", "4a", 0, 0.4412, 0.0926], ["Te", "4a", 0, 0.0345, 0.6892], ["Te", "4a", 0, 0.3048, 0.337], ["Te", "4a", 0, 0.3097, 0.0373], ["Te", "4a", 0, 0.3477, 0.6784], ["Te", "4a", 0, 0.5002, 0.9256]], "relaxed_in": "r²SCAN+rVV10", "starting_structure": "a calculated one from the Alexandria database"}, "values": {"sites": {"Ba1": {"Vzz_1e21_V_per_m2": 4.88, "asymmetry": 0.6, "isotope": "137Ba", "quadrupole_coupling_size_MHz": 27.8, "highest_NQR_line_MHz": 14.7}, "Ba2": {"Vzz_1e21_V_per_m2": 3.55, "asymmetry": 0.38, "isotope": "137Ba", "quadrupole_coupling_size_MHz": 20.3, "highest_NQR_line_MHz": 10.4}, "Y": {"Vzz_1e21_V_per_m2": -1.65, "asymmetry": 0.94}, "Mn": {"Vzz_1e21_V_per_m2": 0.73, "asymmetry": 0.63, "Vzz_axis": "at 82° to its shortest bond (to Te)", "isotope": "55Mn", "quadrupole_coupling_size_MHz": 5.85, "highest_NQR_line_MHz": 1.65}, "Te1": {"Vzz_1e21_V_per_m2": -8.49, "asymmetry": 0.14}, "Te2": {"Vzz_1e21_V_per_m2": -3.08, "asymmetry": 0.66}, "Te3": {"Vzz_1e21_V_per_m2": 9.11, "asymmetry": 0.56}, "Te4": {"Vzz_1e21_V_per_m2": 2.99, "asymmetry": 0.64}, "Te5": {"Vzz_1e21_V_per_m2": 21.3, "asymmetry": 0.29}}}, "ground_state": {"method": "r²SCAN+rVV10", "program": "dft", "energy_above_hull_meV_per_atom": 41, "magnetic_order": "ferromagnetic"}, "notes_on_the_results": {"notes": ["By Löwdin's projections, Mn's d orbitals hold 5.41 electrons, and dxy + dx²−y² − (dxz + dyz)/2 − dz² is +0.02, with z along the axis of Vzz. These counts move charge from anions to cations, so they compare only between sites with like neighbours, and to about 0.03 electron. A positive imbalance makes Vzz more positive, but uneven p orbitals, which aren't counted, often outweigh it.", "At Ba1, Ba2, Y, Te1, Te2, Te3, Te4 and Te5, a coarser mesh of k-points may change the gradient by up to a quarter, or by 0.04 × 10²¹ V/m² where it is small.", "Where the asymmetry is near 1, Vzz's sign and axis say little."]}, "run_times": {"this_property": ["r²SCAN+rVV10 single point with electric field gradients, 2 runs (18 atoms, spin-polarised): 2.7 min (180 k-points) and 4.9 min (432 k-points) on 16 vCPUs (AMD EPYC).", "r²SCAN+rVV10 single point (18 atoms, 160 k-points, spin-polarised): 3.2 min on 16 vCPUs (AMD EPYC).", "Together these used 2.9 vCPU-hours."]}}